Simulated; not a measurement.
{"formula": "Ag2UW2O10", "space_group": "Pnma", "property": "effective masses", "method": {"name": "r²SCAN without spin–orbit coupling or phonons, as the bare bands' conductivity masses, averaged over each edge's carriers at 300 K", "program": "The DFT code and BoltzTraP2 26.3.1"}, "notes": ["A carrier's mass is the harmonic mean over directions.", "The distance to the next band is the least at one k-point, among the states within 0.1 eV of the edge.", "Values are capped at 50 mₑ. A heavier mass is only rough, and the interpolation's noise can make it far too light.", "In reality an actinide's 5f bands are much changed by spin–orbit coupling and by correlation, which are left out, so the figures for any edge that is made of them are only a rough guide.", "Coordinates of k are in the reciprocal axes of the conventional cell.", "The remaining notes are on the crystal's structure and ground state.", "Where empty 5f levels set the gap, that in r²SCAN can be far narrower than a hybrid functional's, and we haven't tested it against measurement.", "With spin–orbit coupling a gap in r²SCAN is usually too narrow, so it needn't be nearer the real one than the gap without."], "caution": "Some of these results are doubtful; see the notes after them.", "values": {"electron_mass_mₑ": 13, "electron_masses_by_direction_mₑ": {"along b": 5.2, "along a": 37, "along c": "over 50"}, "electron_density_of_states_mass_mₑ": 13, "effective_density_of_conduction_states_at_300_K_per_cm3": 1.1e+21, "conduction_bottom_at": "Γ", "distance_to_the_next_conduction_band_eV": 0.0, "hole_mass_mₑ": 3.2, "hole_masses_by_direction_mₑ": {"along b": 1.9, "along c": 3.6, "along a": 6.6}, "hole_density_of_states_mass_mₑ": 5.2, "effective_density_of_valence_states_at_300_K_per_cm3": 3e+20, "valence_top_at": "near k = (0, 0.34, 0)", "distance_to_the_next_valence_band_eV": 0.0}, "structure": {"cell": {"a": 8.653, "b": 7.569, "c": 12.351}, "sites": [["Ag", "4c", 0.1686, 0.25, 0.1973], ["Ag", "4c", 0.3107, 0.25, 0.6854], ["U", "4c", 0.477, 0.25, 0.9999], ["W", "8d", 0.1507, 0.5003, 0.9187], ["O", "4c", 0.1834, 0.25, 0.9522], ["O", "4c", 0.3575, 0.25, 0.4256], ["O", "4c", 0.4645, 0.25, 0.147], ["O", "4c", 0.4948, 0.25, 0.8543], ["O", "8d", 0.0614, 0.518, 0.0927], ["O", "8d", 0.1518, 0.0219, 0.494], ["O", "8d", 0.213, 0.0097, 0.7845]], "relaxed_in": "r²SCAN", "starting_structure": "a measured one from the Crystallography Open Database"}, "ground_state": {"method": "r²SCAN", "program": "dft", "energy_above_hull_meV_per_atom": 0, "magnetic_order": "none"}, "notes_on_the_results": {"notes": ["Electrons, whose edge lies at Γ: 5.21 mₑ along b, 37.1 along a and 220 along c, with a harmonic mean of 13.4. Their density-of-states mass, with all bands and valleys, is 12.5 mₑ. At the edge's own wavevector, the next band lies 0.02 eV higher. Among the states within 0.1 eV of the edge, that vertical distance falls to zero.", "The gap of these bands, 1.41 eV, is well under HSE06's with spin–orbit coupling, 2.63, so their edges may be other states than the real ones, or have other shapes.", "The remaining notes are on the crystal's structure and ground state.", "The ground state's band edges weren't searched for again with spin–orbit coupling, so its gap with that may be too wide."], "on_the_method": {"known_error": "We have no test on bands as narrow as its electrons' and holes', whose masses depend strongly on the functional, and whose real carriers often hop as small polarons."}}, "run_times": {"this_property": ["r²SCAN single point with band energies, 7 runs (60 atoms, 18 k-points): from 28 s (bands at 1 k-point) to 4.1 min (bands at 320 k-points) on 16 vCPUs (Intel Xeon), summing to 18 min.", "BoltzTraP2, band interpolation and Boltzmann transport (60 atoms, 16 bands, 477 irreducible k-points): 10 s on 4 vCPUs (Intel Xeon).", "Together these used 4.8 vCPU-hours."]}}